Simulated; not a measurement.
{"formula": "C4H8AgBF4S2", "space_group": "P-1", "property": "relaxed structure and formation energy", "method": {"name": "r²SCAN+rVV10", "program": "dft", "known_error": "On molecular and organic crystals with hydrogen in our tests, none with a Hubbard U, it put 14 formation energies 0.1 eV per atom below their measured enthalpies, and made volumes 5% too small, on average. Its competing phases and elements may have used any of our builds. Put on one zero, their energies agreed within 0.13 meV per atom in nine of ten, but about one magnetic run in fifty ended in another state."}, "notes": ["The hull is built from a list of measured and predicted phases of these elements, in the same method. Most of those were relaxed by a learned potential and then loosely by DFT, which in a few left the potential's cell as it was.", "In our tests the cohesive energies of 22 transition metals missed by 0.4 eV per atom on average, and a compound carries its elements' errors in proportion.", "The formation energy leaves out zero-point energy, which matters with so much hydrogen.", "The groups are judged by their atoms' distances, and leave out bonds to metals.", "A label such as C1 counts that element's sites, in the structure's order.", "Our list of phases has no other structure of this formula, so none was compared.", "r²SCAN+rVV10 puts Cu's and Ag's filled d levels too high, so such a compound's gap is typically 0.6 to 1.1 eV too narrow, and can close."], "structure": {"cell": {"a": 6.297, "b": 7.712, "c": 9.024, "alpha": 83.52, "beta": 81.88, "gamma": 84.73}, "sites": [["Ag", "2i", 0.1927, 0.0895, 0.9986], ["B", "2i", 0.4692, 0.2387, 0.3005], ["C", "2i", 0.0317, 0.8123, 0.3686], ["C", "2i", 0.066, 0.3431, 0.6771], ["C", "2i", 0.2491, 0.6428, 0.0746], ["C", "2i", 0.274, 0.8091, 0.3281], ["H", "2i", 0.004, 0.191, 0.5087], ["H", "2i", 0.0083, 0.5324, 0.3694], ["H", "2i", 0.0473, 0.0653, 0.6783], ["H", "2i", 0.2385, 0.3397, 0.6401], ["H", "2i", 0.2843, 0.6429, 0.9529], ["H", "2i", 0.3226, 0.5247, 0.131], ["H", "2i", 0.3404, 0.9165, 0.3701], ["H", "2i", 0.3542, 0.6869, 0.3735], ["S", "2i", 0.0384, 0.3589, 0.8781], ["S", "2i", 0.364, 0.8285, 0.1269], ["F", "2i", 0.2837, 0.2562, 0.2255], ["F", "2i", 0.3787, 0.8823, 0.7697], ["F", "2i", 0.4123, 0.1799, 0.4501], ["F", "2i", 0.4443, 0.5981, 0.7131]], "relaxed_in": "r²SCAN+rVV10", "before_relaxation": {"source": "a measured one from the Crystallography Open Database", "space_group": "P-1", "cell": {"a": 6.36, "b": 9.289, "c": 15.976, "alpha": 85.84, "beta": 84.79, "gamma": 83.63}, "sites": [["Ag", "2i", 0.1834, 0.0219, 0.2934], ["Ag", "2i", 0.2085, 0.9942, 0.7921], ["B", "2i", 0.4731, 0.2874, 0.8785], ["B", "2i", 0.4907, 0.2928, 0.3762], ["C", "2i", 0.0216, 0.3462, 0.6753], ["C", "2i", 0.0294, 0.3645, 0.1606], ["C", "2i", 0.0731, 0.6849, 0.9146], ["C", "2i", 0.0836, 0.6941, 0.4005], ["C", "2i", 0.2322, 0.0748, 0.0774], ["C", "2i", 0.2366, 0.0779, 0.5756], ["C", "2i", 0.2633, 0.3169, 0.6675], ["C", "2i", 0.2676, 0.3258, 0.1569], ["H", "2i", 0.0019, 0.5289, 0.8374], ["H", "2i", 0.0059, 0.641, 0.9673], ["H", "2i", 0.018, 0.5494, 0.3164], ["H", "2i", 0.026, 0.6393, 0.4513], ["H", "2i", 0.0348, 0.7093, 0.2739], ["H", "2i", 0.036, 0.6806, 0.7867], ["H", "2i", 0.2254, 0.6476, 0.9106], ["H", "2i", 0.2376, 0.6629, 0.3924], ["H", "2i", 0.2646, 0.9683, 0.0758], ["H", "2i", 0.2757, 0.9731, 0.5682], ["H", "2i", 0.2969, 0.1318, 0.5249], ["H", "2i", 0.2995, 0.1195, 0.025], ["H", "2i", 0.3196, 0.3581, 0.7153], ["H", "2i", 0.3196, 0.3676, 0.6149], ["H", "2i", 0.3237, 0.372, 0.203], ["H", "2i", 0.3318, 0.3671, 0.103], ["S", "2i", 0.047, 0.8868, 0.4192], ["S", "2i", 0.0503, 0.8812, 0.9214], ["S", "2i", 0.3506, 0.1332, 0.1659], ["S", "2i", 0.3587, 0.1262, 0.6662], ["F", "2i", 0.2912, 0.2176, 0.885], ["F", "2i", 0.318, 0.2112, 0.3818], ["F", "2i", 0.3644, 0.7636, 0.6845], ["F", "2i", 0.3849, 0.7762, 0.1817], ["F", "2i", 0.4205, 0.4305, 0.8531], ["F", "2i", 0.4203, 0.4317, 0.3536], ["F", "2i", 0.4267, 0.7184, 0.5474], ["F", "2i", 0.4409, 0.7248, 0.0452]]}}, "values": {"formation_energy_eV_per_atom": -0.882, "energy_above_hull_meV_per_atom": 27, "cohesive_energy_eV_per_atom": 4.32, "band_gap_eV": 3.12, "gap_is_direct": false, "least_direct_gap_eV": 3.15, "density_g_per_cm3": 2.43, "volume_Å3_per_atom": 10.74, "magnetic_order": "none", "covalent_groups_of_non_metals_per_formula_unit": {"BF4": 1, "C4H8S2": 1}, "dimensions_of_bonding": 1, "is_polar": false, "nearest_neighbours_Å": {"C–H": 1.09, "B–F": 1.38, "C–S": 1.8, "Ag–S": 2.42}, "neighbours": {"Ag": "3 S (1 at 2.42, 1 at 2.45 and 1 at 2.96 Å), 2 F at 2.69 and 2.81 Å and 1 Ag at 2.90 Å", "B": "4 F at 1.38 to 1.42 Å", "C1": "2 H at 1.10 Å (107° apart) and 2 C at 1.52 Å (C–C–C 114°)", "C2 and C4": "2 H at 1.09 Å (108° apart), 1 C at 1.52 Å and 1 S at 1.81 to 1.82 Å (C–C–S 114 to 115°)", "C3": "2 H at 1.09 Å (111° apart) and 2 S at 1.80 Å (S–C–S 115°)", "H1, H2, H3, H4, H5, H6, H7 and H8": "1 C at 1.09 to 1.10 Å", "S1": "2 C at 1.80 and 1.81 Å (101° apart) and 1 Ag at 2.42 Å", "S2": "2 C at 1.80 and 1.82 Å (100° apart) and 2 Ag at 2.45 and 2.96 Å", "F1 and F2": "1 B at 1.41 to 1.42 Å and 1 Ag at 2.69 to 2.81 Å (B–F–Ag 130 to 156°)", "F3 and F4": "1 B at 1.38 to 1.40 Å"}, "lowest_mixture_of_other_formulas": [{"formula": "(H3S)(BF4)", "space_group": "P-1", "share_of_atoms": 0.45, "formation_energy_eV_per_atom": -1.82, "structure_is_by_analogy": true}, {"formula": "CH4", "space_group": "I-43m", "share_of_atoms": 0.312, "formation_energy_eV_per_atom": -0.258, "structure_is_from": "the Materials Project"}, {"formula": "C", "share_of_atoms": 0.138}, {"formula": "AgS2", "space_group": "Pa-3", "share_of_atoms": 0.05, "formation_energy_eV_per_atom": -0.093, "structure_is_by_analogy": true}, {"formula": "Ag2S", "space_group": "P2_1/c", "share_of_atoms": 0.05, "formation_energy_eV_per_atom": -0.107, "structure_is_from": "the Materials Project"}], "energy_above_that_mixture_meV_per_atom": 27}, "measured": ["The calculation began from the structure of COD 7011875 (Brammer et al., Journal of the Chemical Society, Dalton Transactions, 2002, doi:10.1039/b205278b)."], "notes_on_the_results": {"notes": ["DFT reaches this structure both by itself and after a learned potential has taken the relaxation's first steps. No distortion of lower symmetry was looked for, except any that an order of spins or orbitals brings, so the crystal may be unstable against one.", "Its volume ends 8% smaller than in the measured structure from which it began. The calculation leaves out thermal and zero-point expansion.", "The crystal's relaxation began in space group P-1 with 80 atoms in the primitive cell, and ended within 0.03 Å of a smaller cell in that group.", "Through its 3 S and 2 F, Ag shares an edge with 1 Ag, and corners with 2 B. Through its 4 F, B shares corners with 2 Ag. That count leaves out C.", "The strongest bonds, judged by their lengths, form chains, and the shortest contact between those is H–F at 2.17 Å. Between atoms other than H it is F–F at 2.98 Å.", "The formation energy is relative to fcc Ag, α-rhombohedral B, graphite, H₂ molecules, orthorhombic S₈ and F₂ molecules.", "No moments survive from a start with parallel spins.", "The band gap is indirect, from the zone-boundary point k = (0.5, 0.5, 0.5) to the zone-boundary point k = (0.5, 0, 0). The least direct gap lies at the zone-boundary point k = (0.5, 0, 0). Here k is in the reciprocal axes of the conventional cell."]}, "run_times": {"relaxation_and_ground_state": ["The learned potential PET-MAD, first guess at the structure, which DFT may not use (80 atoms): 50 s on 4 vCPUs (AMD EPYC).", "r²SCAN+rVV10 single point, 3 runs (spin-polarised): from 12 s (40 atoms, 24 k-points) to 31 s (80 atoms, 12 k-points) on 16 vCPUs (AMD EPYC), summing to 62 s.", "r²SCAN+rVV10 relaxation, 6 runs: from 12 s (40 atoms, 24 k-points, 2 steps) to 53 s (80 atoms, 12 k-points, 12 steps) on 16 vCPUs (AMD EPYC), summing to 2.7 min.", "r²SCAN+rVV10 single point with band energies, 3 runs (40 atoms, 24 k-points): from 12 s (bands at 45 k-points) to 19 s (bands at 115 k-points) on 16 vCPUs (AMD EPYC), summing to 44 s.", "Together these used 75 vCPU-minutes."]}}